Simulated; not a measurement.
{"formula": "Cd4ZnO5", "space_group": "I4", "property": "phonon spectrum", "method": {"name": "harmonic phonons by finite displacements in r²SCAN", "program": "The DFT code for the forces and phonopy 4.13 for the dynamical matrices, with our own scripts for the force constants, their interpolation and the sums", "known_error": "In our tests of r²SCAN on insulators without moments, the highest optical frequency at Γ, without any longitudinal shift, was typically 1.3% from the measured one (91 crystals) and the entropy at 298 K 1.2% (62), with nine in ten within about 6 and 4%, but one soft polar mode was 30% too low. Those tests had phonopy's usual interpolation, and not this one, which hasn't been tested against measurement. It's least sure for the softest sound waves, which it can make too stiff or too soft, and so for the displacements, above all in layers, chains or molecules."}, "notes": ["The force constants are from frozen waves at 4 distinct wavevectors, on a superlattice that is at least 9 Å across.", "On a superlattice under 10 Å across the displacements may be off by 5% or more, since it has few of the long waves on which they rest.", "The sums over the modes are given whether or not the crystal survives to each temperature, and leave out anharmonicity and thermal expansion.", "An instability between the calculated wavevectors could be missed, as could a weak one to a uniform strain.", "The Debye temperature is that of a Debye spectrum with the same mean frequency, and can lie far from the usual one, which rests on the sound waves.", "Wavevectors q are in the reciprocal axes of the conventional cell. After ≡ comes the shortest equivalent one.", "The remaining notes are on the crystal's structure and ground state.", "The gap of an oxide of Zn, Cd, In or tetravalent Sn in r²SCAN is often half the real one."], "caution": "Some of these results are doubtful; see the notes after them.", "values": {"has_imaginary_modes": false, "highest_frequency_cm-1": 489, "optical_frequencies_at_gamma_cm-1": [116, 118, 120, 120, 123, 124, 124, 135, 155, 171, 182, 182, 200, 204, 235, 235, 314, 344, 356, 356, 360, 365, 365, 389, 432, 432, 446], "frequencies_at_zone_boundary_cm-1": {"q = (1/2, 0, 1/2)": [55, 90, 92, 98, 104, 110, 116, 118, 125, 137, 150, 159, 173, 176, 191, 201, 225, 247, 254, 258, 261, 305, 339, 353, 397, 411, 431, 460, 463, 481], "q = (1/2, 1/2, 0)": [74, 76, 77, 80, 101, 104, 113, 118, 133, 138, 145, 145, 163, 166, 178, 181, 213, 247, 292, 309, 322, 337, 365, 375, 380, 394, 413, 425, 466, 485], "q = (0, 0, 1) ≡ (1, 0, 0)": [88, 89, 90, 90, 98, 98, 103, 104, 112, 112, 152, 165, 177, 180, 180, 221, 232, 253, 253, 307, 331, 335, 335, 373, 373, 398, 413, 446, 462, 462]}, "dispersion_cm-1": {"(ζ, 0, 0)": {"ζ = 0": [0, 0, 0, 116, 118, 120, 120, 123, 124, 124, 135, 155, 171, 182, 182, 200, 204, 235, 235, 314, 344, 356, 356, 360, 365, 365, 389, 432, 432, 446], "ζ = 1/2*": [58, 59, 94, 97, 106, 110, 112, 117, 120, 127, 138, 145, 160, 178, 191, 193, 213, 263, 291, 315, 327, 340, 353, 360, 381, 394, 398, 426, 444, 475], "ζ = 1": [88, 89, 90, 90, 98, 98, 103, 104, 112, 112, 152, 165, 177, 180, 180, 221, 232, 253, 253, 307, 331, 335, 335, 373, 373, 398, 413, 446, 462, 462]}, "(ζ, ζ, 0)": {"ζ = 0": [0, 0, 0, 116, 118, 120, 120, 123, 124, 124, 135, 155, 171, 182, 182, 200, 204, 235, 235, 314, 344, 356, 356, 360, 365, 365, 389, 432, 432, 446], "ζ = 1/4*": [40, 43, 82, 99, 103, 109, 117, 120, 131, 133, 135, 140, 164, 179, 185, 192, 208, 246, 282, 326, 328, 344, 352, 365, 373, 379, 407, 421, 433, 477], "ζ = 1/2": [74, 76, 77, 80, 101, 104, 113, 118, 133, 138, 145, 145, 163, 166, 178, 181, 213, 247, 292, 309, 322, 337, 365, 375, 380, 394, 413, 425, 466, 485]}, "(0, 0, ζ)": {"ζ = 0": [0, 0, 0, 116, 118, 120, 120, 123, 124, 124, 135, 155, 171, 182, 182, 200, 204, 235, 235, 314, 344, 356, 356, 360, 365, 365, 389, 432, 432, 446], "ζ = 1/2*": [64, 79, 80, 105, 107, 108, 109, 124, 126, 129, 146, 181, 182, 191, 201, 204, 217, 249, 258, 266, 267, 313, 314, 367, 370, 396, 431, 462, 469, 475], "ζ = 1": [88, 89, 90, 90, 98, 98, 103, 104, 112, 112, 152, 165, 177, 180, 180, 221, 232, 253, 253, 307, 331, 335, 335, 373, 373, 398, 413, 446, 462, 462]}}, "density_of_states": {"bin_width_cm-1": 25, "percent_of_modes": [0, 1, 4, 9, 15, 7, 7, 9, 5, 1, 5, 3, 5, 5, 4, 4, 5, 4, 5, 2]}, "mean_frequency_cm-1": 233, "mean_frequency_by_element_cm-1": {"Cd": 133, "Zn": 149, "O": 330}, "debye_temperature_of_the_mean_frequency_K": 447, "widest_gap_cm-1": 0, "zero_point_energy_meV_per_atom": 43.3, "vibrational_free_energy_meV_per_atom": {"50 K": 43, "100 K": 40, "200 K": 26, "298 K": 1, "600 K": -114, "1000 K": -324}, "vibrational_entropy_J_per_K_mol_atoms": {"50 K": 2.4, "100 K": 8.4, "200 K": 19.5, "298 K": 27.8, "600 K": 44.0, "1000 K": 56.5}, "isochoric_heat_capacity_J_per_K_mol_atoms": {"50 K": 5.4, "100 K": 12.3, "200 K": 19.3, "298 K": 22.0, "600 K": 24.1, "1000 K": 24.6}, "isochoric_specific_heat_at_298_K_J_per_g_K": 0.37, "mean_on_site_force_constant_N_per_m": {"Cd": 140, "Zn": 98, "O": 112}, "rms_displacement_along_one_axis_at_298_K_Å": {"Cd": 0.078, "Zn": 0.095, "O": 0.095}, "rms_displacement_along_one_axis_at_0_K_Å": {"Cd": 0.036, "Zn": 0.045, "O": 0.061}, "rms_displacement_by_axis_at_298_K_Å": {"Cd": {"c": 0.079, "perpendicular to c": 0.077}, "Zn": {"c": 0.117, "perpendicular to c": 0.082}, "O": {"c": 0.102, "perpendicular to c": 0.091}}}, "structure": {"cell": {"a": 7.285, "c": 4.677}, "sites": [["Cd", "8c", 0.0985, 0.2977, 0], ["Zn", "2a", 0, 0, 0.4823], ["O", "2a", 0, 0, 0.0239], ["O", "8c", 0.0885, 0.2823, 0.5037]], "relaxed_in": "r²SCAN", "starting_structure": "a calculated one from the Alexandria database"}, "ground_state": {"method": "r²SCAN", "program": "dft", "energy_above_hull_meV_per_atom": 51, "magnetic_order": "none"}, "notes_on_the_results": {"notes": ["For the interpolation, each force constant is shared among its pair's periodic images, with weights that fall as the seventh power of their distance, and the shares are then adjusted to meet Born and Huang's conditions of rotational invariance and zero stress. That leaves the modes at the superlattice's own wavevectors as they were calculated.", "With so small a gap the electrons are smeared by 0.15 eV, as a metal's are, which can put some of them across it.", "The band gap in r²SCAN is too small for Born charges, so the LO–TO splitting is left out near Γ, and the top of each band of modes may be too low. So may the highest frequency, and any gap between the bands may be too wide or not be real.", "The zone's boundary is listed only where a wave doubles the cell. The softest mode there has 51% of its kinetic energy on Zn, 30% on O and 19% on Cd. O moves furthest.", "The spectrum has no gap wider than 6 cm⁻¹.", "The dispersion's lines are in the reciprocal axes of the conventional cell, and run from Γ up to the wave that doubles the primitive cell. A point with * is interpolated, which is least sure for the lowest branches, and can make a real mode imaginary, or an imaginary one real. On a superlattice under 10 Å across, a low mode with * can be off by half or more, as one was in our test of HfVGe. Without the LO–TO splitting, its longitudinal modes may be too low at ζ = 0, and any interpolated point is less sure."]}, "run_times": {"this_property": ["r²SCAN single point, 72 runs: from 14 s (10 atoms, 504 k-points) to 41 s (20 atoms, 252 k-points) on 16 vCPUs (AMD EPYC), summing to 36 min.", "phonopy, phonon spectrum and thermal properties from given force constants (10 atoms): 3 s on 4 vCPUs (AMD EPYC).", "phonopy, phonon spectrum and thermal properties from given force constants (10 atoms): 4 s on 1 vCPU (Intel Xeon).", "phonopy, phonon density of states from given force constants (10 atoms): 2 s on 1 vCPU (Intel Xeon).", "phonopy, phonon dispersion from given force constants (10 atoms): 1 s on 1 vCPU (Intel Xeon).", "Together these used 9.5 vCPU-hours."]}}